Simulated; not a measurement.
{"formula": "Ta2O3(TeO3)2", "space_group": "P2_1/c", "property": "band gap", "method": {"name": "HSE06, without phonons or spin–orbit coupling, but for the values that name the coupling", "program": "dft"}, "notes": ["HSE06's band edges were sought on its k-mesh, at points where the ground state's bands lie at or near their edges, and where its own levels pointed to a narrower gap. So a place that symmetry doesn't fix is usually taken from those bands, and is only rough.", "The change that spin–orbit coupling makes to the gap is from HSE06 made self-consistent with it.", "Coordinates of k are in the reciprocal axes of the conventional cell."], "structure": {"cell": {"a": 7.155, "b": 7.557, "c": 14.731, "beta": 102.78}, "sites": [["Ta", "4e", 0.0538, 0.2011, 0.9329], ["Ta", "4e", 0.3671, 0.0042, 0.5986], ["Te", "4e", 0.1292, 0.6367, 0.8162], ["Te", "4e", 0.461, 0.064, 0.8338], ["O", "2a", 0, 0, 0], ["O", "2d", 0.5, 0, 0.5], ["O", "4e", 0.0946, 0.5923, 0.6886], ["O", "4e", 0.1142, 0.0977, 0.3531], ["O", "4e", 0.1751, 0.6705, 0.0526], ["O", "4e", 0.2076, 0.196, 0.5439], ["O", "4e", 0.2771, 0.0487, 0.7202], ["O", "4e", 0.2845, 0.065, 0.9104], ["O", "4e", 0.3986, 0.657, 0.8327], ["O", "4e", 0.4803, 0.1914, 0.3284]], "relaxed_in": "r²SCAN", "starting_structure": "a measured one from the Crystallography Open Database"}, "values": {"band_gap_eV": 4.7, "gap_type": "indirect", "valence_top_at": "zone-boundary point k = (0, 0.5, 0.5)", "conduction_bottom_at": "near k = (0.49, 0.42, 0)", "least_direct_gap_eV": 4.74, "least_direct_gap_at": "near k = (0.49, 0.42, 0)", "band_gap_with_spin_orbit_eV": 4.61, "least_direct_gap_with_spin_orbit_eV": 4.65}, "ground_state": {"method": "r²SCAN", "program": "dft", "energy_above_hull_meV_per_atom": 0, "band_gap_eV": 3.77, "band_gap_with_spin_orbit_eV": 3.67, "magnetic_order": "none"}, "notes_on_the_results": {"on_the_method": {"known_error": "In our tests on 35 oxides of early transition metals to which it gave over 4 eV, HSE06's gap was always wider than the measured one, mostly an edge of absorption, by 1.0 eV on average."}}, "run_times": {"this_property": ["HSE06 single point with band energies, 2 runs (52 atoms): 57 s (9 k-points, bands at 3 k-points) and 74 s (8 k-points, bands at 5 k-points) on 32 vCPUs (AMD EPYC).", "HSE06+SOC single point with band energies (52 atoms, 9 k-points, bands at 3 k-points): 16 min on 8 vCPUs (AMD EPYC).", "Together these used 3.3 vCPU-hours."]}}